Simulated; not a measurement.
{"material": "amorphous Hf₅₄Ti₄₆ oxide", "family": "amorphous high-κ oxides", "design": {"base": "Hf", "second": "Ti", "second_percent": 46, "third": null, "third_percent": 0, "fourth": null, "fourth_percent": 0, "nitrogen": 0}, "nominal_atomic_percent": {"Hf": 18.0, "O": 66.67, "Ti": 15.33}, "method": "The learned potential PET-MAD-S 1.6 cooled 6 melts of about 100 atoms (starting temperature 3800 to 4400 K) at 84 to 96 K/ps, with its pressure corrected to DFT's, to 45% of their starting temperature, and then to 300 K in a few ps. r²SCAN+rVV10 then relaxed each glass's atoms and volume at 0 K. Springs kept the hot anions from pairing. So fast a quench leaves more disorder than a real glass has, and the composition may really crystallise or unmix. VASP then calculated the cells in r²SCAN+rVV10 at one k-point, without spin. A cell counts as relaxed if no force is over 0.15 eV/Å. A learned potential proposes how the ions follow a strain or a field, and directions in which it slides are pinned. That can leave one cell's modulus a fifth too high. The moduli are Voigt's averages, an upper bound. Neighbours are counted within 1.32 times the cation's usual distance to its three nearest anions, and their means are over the cations. The mean bond length averages each kind of bond's median. The formation energy is from the elements' crystals and molecules, whose runs had their own cutoff and k-meshes, with no correction. The electrons' responses are plain r²SCAN's. The spectrum is of independent electrons on a finer mesh, with the empty bands raised by HSE06's shift. Tauc's line is fitted where α is 30,000 to 200,000 per cm, and no gap is given where it ends well below the cells' lowest transitions. The index is at 633 nm, from ε∞ in a finite field, with that spectrum's dispersion.", "check_against_measurements": {"summary": "Against measurements on dense films and bulk glasses of oxides and oxynitrides, this method's mean error, and its root-mean-square error in a change, were: density 1% low and 5% (45 cases); Young's modulus 18% low and 21% (29 cases); index 1% high and 3% (34 cases); dielectric constant κ 3% low and 37% (76 cases); Tauc gap 13% low and 23% (31 cases, and 1 with no value). Over amorphous materials of all sorts, they were 1% high and 2% for 50 bond lengths, and 1% high and 13% for 53 coordination numbers. No formation energy or thermal conductivity was compared.", "properties": {"density": {"bar": "met", "least_change_taken_as_resolved": "12%"}, "Young's modulus": {"bar": "missed, with an error in a change of 21% (23% among films), against a bar of 11% and 64% for predicting no change", "least_change_taken_as_resolved": "26%"}, "refractive index": {"bar": "missed, with an error in a change of 4.1% among films, against a bar of 3.5% and 19% for predicting no change", "least_change_taken_as_resolved": "7%"}, "dielectric constant κ": {"bar": "missed, with an error in a change of 37% (45% among films), against a bar of 15% and 90% for predicting no change", "least_change_taken_as_resolved": "57%"}, "Tauc gap": {"bar": "missed, with an error in a change of 23%, against a bar of 9% and 39% for predicting no change", "least_change_taken_as_resolved": "26%"}, "mean bond length": {"bar": "missed, with an error in a change of 2.7% among films, against a bar of 2% and 22% for predicting no change", "least_change_taken_as_resolved": "4%"}, "mean coordination number": {"bar": "missed, with an error in a change of 13% (15% among films), against a bar of 10% and 69% for predicting no change", "least_change_taken_as_resolved": "17%"}}}, "density_g_per_cm3": {"mean": 7.067, "standard_error": 0.067, "cells": 6}, "youngs_modulus_gpa": {"mean": 129.938, "standard_error": 4.774, "cells": 6}, "refractive_index": {"mean": 2.229, "standard_error": 0.019, "cells": 4}, "static_dielectric_constant": {"mean": 22.467, "standard_error": 1.106, "cells": 4}, "tauc_gap_ev": {"mean": 4.248, "standard_error": 0.04, "cells": 4}, "mean_coordination": {"mean": 6.06, "standard_error": 0.055, "cells": 6}, "mean_bond_length_angstrom": {"mean": 2.034, "standard_error": 0.003, "cells": 6}, "formation_energy_ev_per_atom": {"mean": -3.531, "standard_error": 0.006, "cells": 6}, "reuss_lower_bound_on_youngs_modulus_gpa": 110.69, "neighbours": {"Hf": {"O": {"number": 6.574, "median_distance_angstrom": 2.108}}, "O": {"Hf": {"number": 1.775, "median_distance_angstrom": 2.108}, "Ti": {"number": 1.255, "median_distance_angstrom": 1.93}}, "Ti": {"O": {"number": 5.457, "median_distance_angstrom": 1.93}}}, "spectrum": {"note": "Near and below the gap it includes the defect states that so fast a quench leaves.", "photon_energy_ev": [3.2, 3.7, 4.2, 4.7, 5.2, 5.7, 6.2, 6.7, 7.2], "epsilon_2": [0.0, 0.0, 0.014, 0.519, 2.032, 3.726, 4.258, 4.376, 4.654]}, "notes_on_the_results": {"remarks": ["HSE06's highest filled and lowest empty levels at Γ, which may be a defect's, lie 4.17, 4.02, 4.32, 4.36 eV apart in the cells. It puts the six levels on each side of the gap 1.22 eV further apart, on average, than r²SCAN does.", "Tauc's line is fitted to the cells' mean r²SCAN spectrum of independent electrons, raised by that much, where α is 30,000 to 200,000 cm⁻¹. α first reaches 10,000 cm⁻¹ at 4.40 eV and 100,000 cm⁻¹ at 4.95 eV.", "The cells' own indices are 2.208, 2.191, 2.241, 2.275, and those cells' mean density is 7.070 g/cm³."]}, "run_times": ["melt and quench on the learned potential PET-MAD-S 1.6, 4 runs (99 atoms): 3,570 to 4,562 s each on 4 vCPUs (Intel Xeon).", "r²SCAN+rVV10 relaxation in VASP, 6 runs (99 to 102 atoms): 502 to 2,725 s each on 16 vCPUs (AMD EPYC, Intel Xeon).", "r²SCAN response to a field in VASP, 4 runs (99 to 102 atoms): 987 to 1,456 s each on 16 vCPUs (AMD EPYC, Intel Xeon).", "r²SCAN+rVV10 force constants in VASP, 4 runs (99 to 102 atoms): 640 to 783 s each on 16 vCPUs (AMD EPYC, Intel Xeon).", "r²SCAN+rVV10 elastic constants in VASP, 6 runs (99 to 102 atoms): 1,094 to 4,251 s each on 16 vCPUs (AMD EPYC, Intel Xeon).", "HSE06 levels in VASP, 4 runs (99 to 102 atoms): 226 to 392 s each on 16 vCPUs (AMD EPYC, Intel Xeon).", "r²SCAN optical spectrum in VASP, 4 runs (99 to 102 atoms): 755 to 1,059 s each on 16 vCPUs (AMD EPYC, Intel Xeon).", "melt and quench on the learned potential PET-MAD-S 1.6 (with VASP's single points, to correct its pressure), 2 runs (102 atoms): 7,963 to 8,216 s each on 4 vCPUs (AMD EPYC)."]}